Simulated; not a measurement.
{"formula": "Cu2SiS3", "space_group": "Cmc2_1", "property": "effective masses", "method": {"name": "r²SCAN without spin–orbit coupling or phonons, as the bare bands' conductivity masses, averaged over each edge's carriers at 300 K", "program": "The DFT code and BoltzTraP2 26.3.1", "known_error": "In our tests against HSE06 with spin–orbit coupling, r²SCAN's mean masses were 8% off for the electrons of 12 semiconductors and 13% off for the holes of nine, which were mostly too light."}, "notes": ["A carrier's mass is the harmonic mean over directions.", "The distance to the next band is the least at one k-point, among the states within 0.1 eV of the edge.", "Coordinates of k are in the reciprocal axes of the conventional cell.", "The remaining notes are on the crystal's structure and ground state.", "r²SCAN puts Cu's and Ag's filled d levels too high, so such a compound's gap is typically 0.6 to 1.1 eV too narrow, and can close."], "structure": {"cell": {"a": 10.91, "b": 6.352, "c": 6.043}, "sites": [["Cu", "8b", 0.1614, 0.1637, 0], ["Si", "4a", 0, 0.3309, 0.4711], ["S", "4a", 0, 0.3449, 0.8428], ["S", "8b", 0.1616, 0.1771, 0.3749]], "relaxed_in": "r²SCAN", "starting_structure": "a calculated one from the Materials Project"}, "values": {"electron_mass_mₑ": 0.64, "electron_masses_by_direction_mₑ": {"along c": 0.55, "along a": 0.64, "along b": 0.76}, "electron_density_of_states_mass_mₑ": 1.5, "effective_density_of_conduction_states_at_300_K_per_cm3": 4.8e+19, "conduction_bottom_at": "near k = (1, 0.31, 0.3)", "distance_to_the_next_conduction_band_eV": 0.3, "hole_mass_mₑ": 0.85, "hole_masses_by_direction_mₑ": {"along a": 0.63, "along b": 0.89, "along c": 1.2}, "hole_density_of_states_mass_mₑ": 1.3, "effective_density_of_valence_states_at_300_K_per_cm3": 3.9e+19, "valence_top_at": "near k = (1, 0.29, 0.04)", "distance_to_the_next_valence_band_eV": 0.28}, "ground_state": {"method": "r²SCAN", "program": "dft", "energy_above_hull_meV_per_atom": 8, "magnetic_order": "none"}, "run_times": {"this_property": ["r²SCAN single point with band energies, 3 runs (12 atoms, 48 k-points): from 7 s (bands at 2 k-points) to 32 s (bands at 50 k-points) on 4 vCPUs, summing to 61 s.", "r²SCAN single point with band energies, 4 runs (12 atoms, 48 k-points): from 20 s (bands at 278 k-points) to 30 s (bands at 261 k-points) on 16 vCPUs, summing to 95 s.", "BoltzTraP2, band interpolation and Boltzmann transport (12 atoms, 6 bands, 607 irreducible k-points): 21 s on 4 vCPUs (AMD EPYC).", "Together these used 31 vCPU-minutes."]}}